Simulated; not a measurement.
{"material": "amorphous SiO₂/largely crystalline HfO₂ with an oxide layer of 50% Gd and 50% Tm", "family": "dipole layers between amorphous silica and largely crystalline hafnia", "design": {"dopant": "Tm", "codopant": "Gd", "share": 50}, "added_cations_1e14_per_cm2": {"Gd": 3.63, "Tm": 3.63}, "method": "Learned potentials made this structure. NEP89 quenched the two films, and PET-MAD relaxed them, and then, with every mass set to 25 u, melted the middle of the stack at 5000 K, held it at 3200 K for 4.5 ps, cooled it to 1400 K in 9 ps and then to 100 K, and relaxed it. r²SCAN in VASP at 420 eV (PAW, Γ point, dipole correction) then relaxed it for up to 12 steps, towards 0.12 eV/Å. Atoms tagged 0 stayed where the potentials put them, and those tagged 2 moved as one body. A threshold shift is the vacuum step of a blank, which is the same stack with a layer of HfO₂, less this stack's. The learned potential is poor for open 4f shells, so it melted Y in place of Gd, and only the DFT relaxation tells the two apart. There Gd is trivalent, with its 4f electrons held in the core, so their levels are left out of the gap. The learned potential is poor for open 4f shells, so it melted Lu in place of Tm, and only the DFT relaxation tells the two apart. There Tm is trivalent, with its 4f electrons held in the core, so their levels are left out of the gap. Our DFT code has no PAW file of Eu, Gd or Yb with 4f in the core, so VASP calculated these cells. The undoped ones are our DFT code's.", "check_against_measurements": "This method missed its check: for six elements, differences between mean shifts were 0.32 V off, where 0.25 was allowed and predicting no change gives 0.44. That supports a large change's direction, and not its size. The other quantities are unchecked. Measured with Gd alone, in other stacks: about −0.35 V from a cap of unknown dose, though +0.11 V without the gate's silicon overlayer (Caraveo-Frescas et al., Applied Physics Letters, 2012). No measured shift was compared for Tm.", "limits": "There is no silicon channel, gate metal or fixed charge, and the layer was put at the interface by hand. The potentials have no explicit long-range electrostatics. PET-MAD's energies favour large dipoles more than r²SCAN's do, so it probably exaggerates differences between layers. The slab's free faces can set its gap. The melt's height is fixed by an assumed volume for each oxide, which the added thickness mostly repeats.", "note": "This is one small glass. Its step scatters from glass to glass by 0.6 to 1.2 V, depending on the layer, so only the mean of many is a prediction. A state's shares are of its weight inside VASP's PAW spheres, and another division would give other shares.", "caution": "Some of these results are doubtful; see the notes after them.", "zero_of_the_shifts": "The blank only adds HfO₂ to HfO₂, which should shift nothing, yet its vacuum step lies 0.26 ± 0.05 V from that of the stack with no layer, for an unknown cause. So the zero of these shifts is unsure by about that much, and those from the blank were mostly more negative than the measured ones.", "threshold_shift_of_all_cells_V": {"mean": -0.281, "standard_error": 0.082, "cells": 128, "mean_from_the_stack_with_no_layer": -0.016}, "r2SCAN": {"vacuum_step_hafnia_less_silica_eV": -1.775, "slab_gap_eV": 3.821, "highest_filled_state_shares": {"O": 0.93, "Si": 0.0, "Hf": 0.0, "Tm": 0.07, "Gd": 0.0}, "lowest_empty_state_shares": {"O": 0.15, "Si": 0.0, "Hf": 0.85, "Tm": 0.0, "Gd": 0.0}, "threshold_shift_V": -0.121, "largest_force_left_eV_per_angstrom": 0.209, "dopants": {"Gd": {"effective_coordination_number": 4.66, "oxygen_bond_angstrom": 2.267, "share_of_its_oxygens_on_Si": 0.79, "share_of_its_oxygens_on_Hf": 0.21}, "Tm": {"effective_coordination_number": 4.92, "oxygen_bond_angstrom": 2.192, "share_of_its_oxygens_on_Si": 0.67, "share_of_its_oxygens_on_Hf": 0.33}}, "Si_O_Si_bridges": 39, "oxygens_on_one_Si": 18, "O_O_bonds": 0}, "structure_from_the_learned_potentials": {"cell_angstrom": [10.5, 10.5, 29.0], "elements": "O O O O Si Si O Si Si Si Si O O Si O O O O Si O O O Si O O O Si Si O Si Si Si Si O O O O Si O O O Si O Si O O O O Si O O O O O O Si Si O Si O O O O O Si O O O O Si O O Hf O O O O O O O O O O O O O O Hf O Hf O Hf O O Hf O O O O O Hf Hf O Hf O O O O O Hf O Hf Hf Hf O Hf O Hf O Hf O O O O O O Hf Hf Hf O Hf O O O Hf Hf Hf O O O O Hf Hf O O O O O Tm O Tm Tm O O Gd Tm O Gd O O O O Gd Gd", "tags": "11100110101111110100100100100100010101110111101110000011010011101010010111211112112221122211221212112121222222211222121212121112221211212112111211111111111111111111", "positions_angstrom": [[1.697, 3.86, 10.882], [0.188, 8.833, 15.158], [0.524, 2.535, 12.947], [1.158, 9.436, 7.156], [10.282, 9.322, 7.962], [6.32, 5.29, 15.618], [1.513, 0.552, 14.484], [3.871, 9.848, 6.47], [1.441, 2.449, 11.591], [7.702, 5.45, 6.422], [3.945, 0.156, 9.365], [3.837, 6.595, 10.593], [9.84, 7.408, 12.666], [0.693, 6.607, 12.312], [4.726, 7.789, 12.658], [2.145, 7.346, 12.471], [6.388, 6.367, 6.223], [2.32, 9.509, 16.652], [8.786, 3.986, 8.815], [4.925, 8.612, 6.3], [10.284, 4.449, 9.097], [4.45, 1.598, 8.792], [5.206, 7.167, 6.983], [8.137, 3.663, 12.653], [5.641, 7.363, 8.548], [8.546, 9.056, 5.382], [6.33, 7.726, 12.229], [4.771, 2.083, 7.278], [7.656, 3.997, 5.687], [1.152, 4.917, 9.789], [1.164, 9.407, 5.544], [3.706, 4.853, 7.878], [9.131, 0.048, 5.785], [4.919, 4.951, 9.005], [3.899, 6.18, 6.943], [7.964, 3.529, 10.087], [9.299, 10.493, 7.415], [7.247, 3.03, 11.468], [0.917, 9.957, 12.073], [6.844, 9.301, 12.073], [9.624, 7.906, 7.502], [0.952, 10.427, 10.566], [3.601, 5.259, 13.012], [0.19, 1.5, 14.151], [5.109, 10.24, 10.432], [0.422, 7.996, 5.136], [0.663, 1.53, 10.476], [6.377, 6.724, 10.915], [5.241, 6.365, 9.78], [3.931, 3.467, 7.047], [6.352, 2.299, 7.146], [4.395, 0.877, 6.235], [0.125, 0.099, 5.079], [2.744, 9.601, 5.286], [7.214, 1.352, 11.379], [1.6, 9.552, 15.203], [9.46, 7.758, 5.866], [0.746, 6.193, 10.71], [7.792, 2.586, 6.493], [8.871, 6.288, 5.646], [7.918, 5.449, 15.406], [2.853, 1.926, 12.158], [5.649, 4.022, 14.834], [8.246, 1.367, 5.503], [6.087, 0.244, 11.703], [8.867, 2.793, 7.704], [2.616, 10.385, 10.286], [2.251, 5.004, 8.577], [7.91, 5.144, 8.027], [3.591, 6.637, 12.214], [3.472, 9.816, 8.058], [0.087, 9.545, 9.526], [2.049, 2.454, 18.678], [3.288, 9.573, 20.118], [1.514, 9.474, 23.918], [5.772, 9.399, 19.985], [3.408, 7.644, 18.228], [8.456, 6.0, 20.268], [6.113, 7.74, 18.109], [6.757, 5.976, 23.921], [1.061, 0.701, 18.393], [0.544, 2.491, 20.102], [1.829, 7.724, 22.102], [9.572, 9.479, 23.869], [9.568, 5.983, 23.876], [5.796, 5.898, 19.855], [8.91, 1.06, 18.108], [5.609, 0.726, 23.49], [4.359, 4.233, 21.908], [8.201, 5.979, 22.399], [6.358, 0.626, 18.457], [4.743, 7.741, 19.748], [4.359, 0.726, 21.903], [7.085, 4.228, 22.106], [7.337, 6.028, 18.489], [7.084, 0.727, 22.105], [3.184, 5.934, 20.186], [4.315, 5.986, 23.867], [0.857, 7.669, 18.307], [0.486, 5.892, 19.955], [5.613, 4.228, 23.493], [4.775, 0.727, 19.725], [7.083, 7.728, 22.108], [4.524, 4.312, 19.871], [1.832, 0.726, 22.101], [9.611, 0.728, 21.915], [9.571, 2.477, 23.87], [6.758, 9.478, 23.921], [1.83, 4.23, 22.096], [2.947, 9.475, 22.385], [4.316, 9.479, 23.858], [9.978, 0.708, 19.818], [1.944, 9.35, 18.607], [0.366, 0.726, 23.496], [9.61, 4.23, 21.916], [5.609, 7.727, 23.494], [2.212, 5.943, 16.353], [0.367, 4.227, 23.497], [7.881, 9.695, 16.264], [0.364, 7.725, 23.5], [0.504, 9.42, 20.092], [1.513, 5.972, 23.92], [8.508, 9.518, 20.038], [1.514, 2.48, 23.913], [3.471, 4.086, 18.161], [3.241, 2.527, 20.312], [7.404, 2.434, 18.54], [2.95, 5.978, 22.388], [8.199, 9.478, 22.397], [4.316, 2.478, 23.857], [9.907, 4.19, 19.806], [6.758, 2.477, 23.917], [3.714, 1.3, 18.079], [6.898, 2.337, 16.587], [8.201, 2.477, 22.396], [9.89, 7.678, 19.795], [2.948, 2.479, 22.383], [5.75, 2.733, 19.665], [8.52, 2.42, 20.302], [9.612, 7.724, 21.915], [8.456, 4.242, 18.372], [1.949, 5.926, 18.419], [7.357, 9.348, 18.247], [4.358, 7.726, 21.905], [6.056, 4.875, 17.255], [5.729, 3.498, 11.597], [0.49, 5.355, 13.389], [9.335, 0.6, 14.032], [8.691, 5.464, 13.457], [3.176, 3.048, 15.165], [8.53, 1.204, 15.989], [4.75, 3.025, 16.578], [2.867, 8.899, 14.399], [5.102, 0.692, 12.894], [1.462, 4.267, 15.107], [4.408, 3.278, 13.155], [8.632, 7.581, 18.214], [3.683, 7.529, 15.975], [7.345, 7.184, 13.331], [0.89, 4.115, 18.141], [5.454, 6.625, 15.406], [10.414, 2.477, 15.432], [3.083, 10.201, 12.654], [8.885, 8.903, 14.053]]}, "structure_after_r2SCAN": {"cell_angstrom": [10.5, 10.5, 29.0], "elements": "O O O O Si Si O Si Si Si Si O O Si O O O O Si O O O Si O O O Si Si O Si Si Si Si O O O O Si O O O Si O Si O O O O Si O O O O O O Si Si O Si O O O O O Si O O O O Si O O Hf O O O O O O O O O O O O O O Hf O Hf O Hf O O Hf O O O O O Hf Hf O Hf O O O O O Hf O Hf Hf Hf O Hf O Hf O Hf O O O O O O Hf Hf Hf O Hf O O O Hf Hf Hf O O O O Hf Hf O O O O O Tm O Tm Tm O O Gd Tm O Gd O O O O Gd Gd", "tags": "11100110101111110100100100100100010101110111101110000011010011101010010111211112112221122211221212112121222222211222121212121112221211212112111211111111111111111111", "positions_angstrom": [[1.736, 3.797, 10.828], [0.291, 8.808, 15.15], [0.633, 2.526, 12.944], [1.158, 9.436, 7.156], [10.282, 9.322, 7.962], [6.459, 5.218, 15.582], [1.614, 0.512, 14.439], [3.871, 9.848, 6.47], [1.502, 2.403, 11.564], [7.702, 5.45, 6.422], [3.931, 0.159, 9.366], [3.88, 6.619, 10.571], [9.941, 7.348, 12.63], [0.801, 6.554, 12.313], [4.813, 7.754, 12.652], [2.233, 7.325, 12.46], [6.388, 6.367, 6.223], [2.438, 9.551, 16.62], [8.786, 3.986, 8.815], [4.925, 8.612, 6.3], [10.284, 4.455, 9.094], [4.45, 1.598, 8.792], [5.206, 7.167, 6.983], [8.246, 3.557, 12.664], [5.641, 7.363, 8.548], [8.546, 9.056, 5.382], [6.409, 7.681, 12.195], [4.771, 2.083, 7.278], [7.656, 3.997, 5.687], [1.167, 4.88, 9.779], [1.164, 9.407, 5.544], [3.706, 4.853, 7.878], [9.131, 0.048, 5.785], [4.93, 4.936, 8.996], [3.899, 6.18, 6.943], [7.993, 3.525, 10.099], [9.299, 10.493, 7.415], [7.321, 2.978, 11.476], [0.932, 9.877, 12.079], [6.894, 9.26, 12.005], [9.624, 7.906, 7.502], [0.939, 10.373, 10.577], [3.698, 5.219, 12.951], [0.305, 1.472, 14.122], [5.055, 10.256, 10.496], [0.422, 7.996, 5.136], [0.66, 1.478, 10.504], [6.428, 6.676, 10.886], [5.274, 6.346, 9.763], [3.931, 3.467, 7.047], [6.352, 2.299, 7.146], [4.395, 0.877, 6.235], [0.125, 0.099, 5.079], [2.744, 9.601, 5.286], [7.274, 1.303, 11.34], [1.707, 9.528, 15.18], [9.46, 7.758, 5.866], [0.817, 6.143, 10.724], [7.792, 2.586, 6.493], [8.871, 6.288, 5.646], [8.065, 5.367, 15.381], [2.928, 1.863, 12.091], [5.759, 3.964, 14.805], [8.246, 1.367, 5.503], [6.14, 0.218, 11.705], [8.867, 2.793, 7.704], [2.589, 10.345, 10.249], [2.251, 5.004, 8.577], [7.91, 5.144, 8.027], [3.672, 6.612, 12.192], [3.472, 9.816, 8.058], [0.061, 9.516, 9.533], [2.24, 2.48, 18.616], [3.5, 9.615, 20.051], [1.752, 9.501, 23.815], [5.968, 9.389, 19.894], [3.572, 7.674, 18.198], [8.669, 6.021, 20.174], [6.271, 7.728, 18.024], [6.994, 6.003, 23.818], [1.284, 0.724, 18.372], [0.754, 2.536, 20.014], [2.066, 7.751, 21.998], [9.809, 9.506, 23.765], [9.806, 6.01, 23.772], [6.009, 5.907, 19.781], [9.117, 1.098, 18.028], [5.847, 0.753, 23.386], [4.596, 4.26, 21.805], [8.438, 6.006, 22.296], [6.594, 0.644, 18.463], [4.945, 7.733, 19.669], [4.596, 0.753, 21.8], [7.322, 4.255, 22.002], [7.522, 6.032, 18.404], [7.321, 0.754, 22.002], [3.409, 5.955, 20.113], [4.552, 6.013, 23.763], [1.042, 7.683, 18.249], [0.687, 5.895, 19.865], [5.85, 4.255, 23.389], [4.983, 0.742, 19.653], [7.32, 7.755, 22.004], [4.738, 4.333, 19.782], [2.07, 0.753, 21.998], [9.849, 0.755, 21.812], [9.808, 2.504, 23.766], [6.995, 9.505, 23.818], [2.067, 4.257, 21.992], [3.184, 9.502, 22.282], [4.553, 9.506, 23.755], [10.184, 0.733, 19.723], [2.132, 9.354, 18.565], [0.604, 0.753, 23.393], [9.848, 4.257, 21.813], [5.846, 7.754, 23.39], [2.39, 5.992, 16.342], [0.604, 4.254, 23.393], [7.948, 9.687, 16.25], [0.602, 7.752, 23.396], [0.693, 9.436, 20.017], [1.751, 6.0, 23.816], [8.718, 9.542, 19.969], [1.751, 2.507, 23.809], [3.637, 4.108, 18.114], [3.453, 2.549, 20.225], [7.602, 2.455, 18.478], [3.187, 6.004, 22.284], [8.436, 9.505, 22.294], [4.554, 2.505, 23.754], [10.107, 4.214, 19.705], [6.995, 2.504, 23.813], [3.93, 1.322, 18.018], [7.035, 2.341, 16.573], [8.439, 2.504, 22.292], [10.084, 7.695, 19.703], [3.186, 2.506, 22.28], [5.95, 2.762, 19.585], [8.746, 2.446, 20.214], [9.849, 7.752, 21.812], [8.64, 4.265, 18.299], [2.148, 5.954, 18.366], [7.515, 9.331, 18.212], [4.596, 7.753, 21.802], [6.207, 4.851, 17.231], [5.808, 3.45, 11.637], [0.6, 5.321, 13.406], [9.443, 0.592, 13.953], [8.793, 5.401, 13.41], [3.248, 3.044, 15.197], [8.619, 1.169, 15.918], [4.879, 2.978, 16.567], [2.958, 8.854, 14.377], [5.204, 0.658, 12.943], [1.496, 4.262, 15.235], [4.444, 3.23, 13.155], [8.797, 7.599, 18.155], [3.904, 7.545, 15.936], [7.454, 7.134, 13.264], [1.071, 4.129, 18.01], [5.644, 6.572, 15.324], [10.52, 2.404, 15.436], [3.186, 10.1, 12.568], [9.033, 8.885, 13.927]]}, "notes_on_the_results": {"known_limit": "Where our DFT code holds a lanthanide's 4f shell in the core, it uses pslibrary's PAW files with an added f projector. That projector was set by agreement with VASP, so a repeat in VASP isn't wholly independent. "}, "run_times": ["melt and quench of 2 cells with the learned potential PET-MAD, 64 runs (164 atoms): 3,252 to 5,712 s each on 4 vCPUs (AMD EPYC, Intel Xeon).", "r²SCAN relaxation in VASP, 128 runs (164 atoms): 1,380 to 11,804 s each on 16 vCPUs (AMD EPYC, Intel Xeon).", "HSE06 single point in VASP, 4 runs (164 atoms): 1,364 to 2,276 s each on 16 vCPUs (AMD EPYC)."]}